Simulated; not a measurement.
{"formula": "Zn2V2O7", "space_group": "C2/c", "property": "point defect", "of": {"defect": "Li on Zn's site"}, "method": {"name": "DD-RSH-CAM supercell at one k-point, with the atoms held where r²SCAN left them after a search in PBEsol, and corrected for its size", "program": "VASP 6.6.1, with our DFT code for the band gap and the permittivities, and pydefect 0.10.1 for the correction", "known_error": "Four deep acceptors' levels were 0.4 to 1.2 eV deeper than measured."}, "notes": ["Charges from +1 to −1 were calculated, in a supercell of 88 atoms whose images lie 10.1 Å apart. There, at one mean-value k-point, away from Γ, VASP relaxed seven defect structures with PBEsol, and then, with r²SCAN, the best at each charge that the defect held. A relaxation stops, often at its first step in the second functional, once it is predicted to gain under 4 meV more in the first or 8 meV in the second, and that gain is counted. One that runs out of steps may have up to 50 meV left. The size correction (after Kumagai and Oba) uses a static permittivity of 8.7 to 10.6 by axis.", "VASP then ran DD-RSH-CAM on three of the defect's structures and on the perfect cell, with the atoms held. Those are the states that were stable in r²SCAN or might become so, and the hybrid hasn't tested any other charge. The valence-band top is the perfect cell's highest level, moved by r²SCAN's step from its k-point to the true top, and the gap of 5.8 eV is DD-RSH-CAM's by our DFT code. DD-RSH-CAM's share of exact exchange falls from 100% at short range to 24% at long range, which is the inverse of the crystal's electronic permittivity, and is half way between at 0.4 Å. Where a band edge is made of d levels whose shell isn't full, DD-RSH-CAM's gap can be far too wide: by 1 to 3 eV in the monoxides from MnO to NiO (Liu et al., 2020, J. Phys.: Condens. Matter 32, 015502). In our tests it is 0.7 eV too wide in TiO₂, whose shell is empty, and in LiCoO₂, whose cobalt has no moment, it is 6.5 eV where HSE06 gives 4.2.", "This Li has no valence electron left to give once the defect's charge is −1, so at +1 the further holes are on the host's atoms, some of which may have formed a new bond. Only the nearest neighbours are listed, so longer bonds may be left out.", "The remaining notes are on the crystal's structure and ground state.", "In our tests on thirteen oxides of pentavalent V, the gap in r²SCAN was from 13% narrower than the measured one to 30% wider, and more often wider."], "caution": "Some of these results are doubtful; see the notes after them.", "values": {"host_band_gap_eV": 5.81, "stable_charges": [1, 0, -1], "transition_levels": [{"charges": "+1/0", "above_valence_band_eV": 1.71, "below_conduction_band_eV": 4.1}, {"charges": "0/-1", "above_valence_band_eV": 1.85, "below_conduction_band_eV": 3.96}]}, "structure": {"cell": {"a": 7.47, "b": 8.262, "c": 10.1, "beta": 111.62}, "sites": [["Zn", "8f", 0.1773, 0.0744, 0.4791], ["V", "8f", 0.2436, 0.255, 0.7936], ["O", "4e", 0, 0.6879, 0.25], ["O", "8f", 0.1108, 0.096, 0.105], ["O", "8f", 0.2156, 0.2703, 0.3618], ["O", "8f", 0.2169, 0.4163, 0.1143]], "relaxed_in": "r²SCAN", "starting_structure": "a calculated one from the Materials Project"}, "ground_state": {"method": "r²SCAN", "program": "our DFT code", "energy_above_hull_meV_per_atom": 0, "magnetic_order": "none"}, "notes_on_the_results": {"notes": ["As the Fermi level rises through the gap, the defect's charge goes from +1 to 0, then −1. (+1/0) lies 1.71 eV above the valence-band top and 4.10 eV below the conduction-band bottom. (0/−1) lies 1.85 eV above the valence-band top and 3.96 eV below the conduction-band bottom.", "Counting from the valence-band top, the study from r²SCAN's energies, in HSE06's gap of 4.0 eV, has (+1/−1) at 0.71 eV. That puts (+1/−1) 3.33 eV below HSE06's conduction-band bottom.", "At a charge of −1, it has 5 O at 1.97 to 2.12 Å, where Zn had 5 O at 1.94 to 2.09 Å. At a charge of 0, with one unpaired electron and 91% of the atoms' spin on two O and one V, it has 5 O at 1.92 to 2.11 Å, where Zn had 5 O at 1.94 to 2.09 Å. At a charge of +1, it has 5 O at 1.92 to 2.08 Å, where Zn had 5 O at 1.94 to 2.09 Å, and lies 0.4 Å off the site, and 2 O atoms have moved 0.8 Å off their sites.", "At a charge of 0, DD-RSH-CAM leaves a force of 2.6 eV/Å, net of any in the perfect cell, on an atom, so that state might gain up to some tenths of an eV by relaxing.", "The charge 0 is stable by only 0.07 eV, which is within this method's error, so it may not be stable at all."]}, "run_times": {"this_property": ["Our DFT code, r²SCAN DFPT permittivity and Born charges with their ground state (22 atoms, 48 k-points, further k-points of its own for the field's response): 16 s on 16 vCPUs (AMD EPYC).", "Our DFT code, RPA@r²SCAN dielectric matrix at one q-point with its ground state (22 atoms, 3 k-points, 1,209 empty bands, 150 eV screening cutoff): 27 s on 16 vCPUs (AMD EPYC).", "Our DFT code, DD-RSH-CAM single point (22 atoms, 30 k-points): 93 s on 16 vCPUs (AMD EPYC).", "Our DFT code, DD-RSH-CAM's screened stand-in single point with band energies (22 atoms, 30 k-points, bands at 2 k-points): 1.9 min on 16 vCPUs (AMD EPYC).", "Our DFT code, r²SCAN single point (22 atoms, 30 k-points): 11 s on 4 vCPUs (AMD EPYC).", "Our DFT code, HSE06 single point with band energies (22 atoms, 30 k-points, bands at 2 k-points): 1.9 min on 16 vCPUs (AMD EPYC).", "Our DFT code, r²SCAN single point with band energies (22 atoms, 75 k-points, bands at 4 k-points): 13 s on 4 vCPUs (AMD EPYC).", "Our DFT code, r²SCAN DFPT Γ-point phonons, permittivity and Born charges with their ground state (22 atoms, 48 k-points, further k-points of its own for the field's response): 45 s on 16 vCPUs (AMD EPYC).", "pydefect, finite-size charge corrections, 17 runs: 2 to 4 s each on 4 vCPUs, summing to 41 s.", "Its runs, timed or not, include those on the perfect crystal, and the semilocal search for the defect's structures."]}}